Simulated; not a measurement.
{"formula": "La2Zn2In", "space_group": "P4/mbm", "property": "relaxed structure and formation energy", "method": {"name": "r²SCAN", "program": "dft", "known_error": "On alloys and other crystals with few anions or none in our tests, it missed measured formation enthalpies by 0.05 eV per atom and volumes by 1.5% on average. Its competing phases and elements may have used any of our builds. Put on one zero, their energies agreed within 0.13 meV per atom in nine of ten, but about one magnetic run in fifty ended in another state."}, "notes": ["The hull is built from a list of measured and predicted phases of these elements, in the same method. Most of those were relaxed by a learned potential and then loosely by DFT, which in a few left the potential's cell as it was.", "The states at the Fermi level are averaged over about 0.1 eV.", "The formation energy is relative to double hcp La, hcp Zn and tetragonal In."], "caution": "Some of these results are doubtful; see the notes after them.", "structure": {"cell": {"a": 7.32, "c": 4.785}, "sites": [["La", "4g", 0.1754, 0.6754, 0], ["Zn", "4h", 0.3766, 0.8766, 0.5], ["In", "2b", 0, 0, 0.5]], "relaxed_in": "r²SCAN", "before_relaxation": {"source": "a calculated one from the Alexandria database", "space_group": "P4/mbm", "cell": {"a": 7.338, "c": 4.801}, "sites": [["La", "4g", 0.1753, 0.6753, 0], ["Zn", "4h", 0.3756, 0.8756, 0.5], ["In", "2b", 0, 0, 0.5]]}}, "values": {"formation_energy_eV_per_atom": -0.476, "energy_above_hull_meV_per_atom": 28, "cohesive_energy_eV_per_atom": 3.12, "band_gap_eV": 0.0, "states_at_fermi_level_per_eV_per_atom": 0.85, "unenhanced_sommerfeld_coefficient_mJ_per_K2_per_mol_of_atoms": 1.99, "density_g_per_cm3": 6.78, "volume_Å3_per_atom": 25.64, "magnetic_order": "ferromagnetic", "kind_of_order_is_decided_in_this_method": false, "net_moment_μB_per_formula_unit": 0.36, "dimensions_of_bonding": 3, "is_polar": false, "nearest_neighbours_Å": {"Zn–Zn": 2.55, "Zn–In": 2.9, "La–Zn": 3.17}, "neighbours": {"La": "6 Zn (2 at 3.17 and 4 at 3.26 Å), 4 In at 3.61 Å and 5 La (1 at 3.63 and 4 at 3.82 Å)", "Zn": "1 Zn at 2.55 Å, 2 In at 2.90 Å and 6 La (2 at 3.17 and 4 at 3.26 Å)", "In": "4 Zn at 2.90 Å and 8 La at 3.61 Å [cuboctahedron]"}, "lowest_mixture_of_other_formulas": [{"formula": "LaZn2", "space_group": "Imma", "share_of_atoms": 0.6, "formation_energy_eV_per_atom": -0.4, "structure_is_from": "the Materials Project"}, {"formula": "LaIn", "space_group": "I4/mmm", "share_of_atoms": 0.4, "formation_energy_eV_per_atom": -0.66, "structure_is_from": "our own calculations"}], "energy_above_that_mixture_meV_per_atom": 28}, "notes_on_the_results": {"notes": ["DFT reaches this structure both by itself and after a learned potential has taken the relaxation's first steps. No distortion of lower symmetry was looked for, except any that an order of spins or orbitals brings, so the crystal may be unstable against one.", "Another structure of this formula, one from Alexandria in space group Cmmm, lies 6 meV per atom below the crystal. That structure has a formation energy of −0.482 eV per atom and 25.8 Å³ per atom, and is listed with 5 atoms in its primitive cell. On its own mesh of k-points, that structure's gap is zero in r²SCAN.", "The magnetic order is undecided, since the lowest states are too close to rank with confidence. DFT often gives a metal weak moments that the real one lacks, so this one's may not be real."]}, "run_times": {"relaxation_and_ground_state": ["The learned potential PET-MAD, first guess at the structure, which DFT may not use (10 atoms): 13 s on 4 vCPUs (AMD EPYC).", "r²SCAN single point, 8 runs (10 atoms): from 10 s (128 k-points, light settings) to 96 s (128 k-points, spin-polarised, light settings) on 4 vCPUs (Intel Xeon), summing to 4.3 min.", "r²SCAN single point, 4 runs (spin-polarised): from 10 s (20 atoms, 64 k-points, light settings) to 26 s (10 atoms, 350 k-points) on 16 vCPUs, summing to 68 s.", "r²SCAN relaxation, 2 runs (10 atoms, spin-polarised): 10 s (144 k-points, 2 steps) and 29 s (160 k-points, 7 steps) on 16 vCPUs (AMD EPYC).", "r²SCAN relaxation (10 atoms, 54 k-points, 3 steps): 10 s on 4 vCPUs (Intel Xeon).", "r²SCAN single point with band energies (10 atoms, 350 k-points, bands at 106 k-points, spin-polarised): 22 s on 16 vCPUs (AMD EPYC).", "Together these used 53 vCPU-minutes."]}}